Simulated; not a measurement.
{"formula": "PdTe2", "space_group": "P-3m1", "property": "plasma frequency and Fermi velocity", "method": {"name": "r²SCAN+rVV10", "program": "The DFT code and BoltzTraP2 26.3.1", "known_error": "In our tests on 28 metals, its plasma frequencies missed the measured ones by 13% in the median and were mostly too high, most of all in the magnets Fe and FeSn, at 1.7 and 2.6 times the measured."}, "notes": ["BoltzTraP2 interpolated the bands from 336 irreducible k-points. The sums over the Fermi surface are at 300 K, without spin–orbit coupling. The plasma frequency is Drude's, unscreened. All electrons are taken to have one mean free path λ, which isn't calculated. Correlations that make electrons heavier are left out."], "values": {"plasma_frequency_eV": 5.54, "rms_fermi_velocity_1e5_m_per_s": 7.84, "resistivity_times_mean_free_path_1e-16_ohm_m2": 13.7, "lowest_plasma_frequency_eV": 5.17, "highest_plasma_frequency_eV": 5.71, "resistivity_times_mean_free_path_along_best_axis_1e-16_ohm_m2": 13.0, "resistivity_times_mean_free_path_along_worst_axis_1e-16_ohm_m2": 15.2}, "measured": ["The measured plasma energy is about 4.5 eV, in the basal plane, at a low temperature, from the optical conductivity's spectral weight, on a single crystal (van Heumen et al., arXiv:1911.08733, 2019).", "Measured: plasma energy 4.5 eV (in the basal plane, 10 K, infrared reflectivity)."], "structure": {"cell": {"a": 4.052, "c": 5.162}, "sites": [["Pd", "1a", 0, 0, 0], ["Te", "2d", "1/3", "2/3", 0.2658]], "relaxed_in": "r²SCAN+rVV10", "starting_structure": "a measured one from the Crystallography Open Database"}, "ground_state": {"method": "r²SCAN+rVV10", "program": "dft", "energy_above_hull_meV_per_atom": 0, "magnetic_order": "none"}, "notes_on_the_results": {"notes": ["The plasma frequency is 5.71 eV in the ab plane and 5.17 along c, with a root mean square of 5.54.", "The resistivity times λ is 13.0 × 10⁻¹⁶ Ω m² in the ab plane and 15.2 along c, with a harmonic mean of 13.7."]}, "run_times": {"this_property": ["r²SCAN+rVV10 single point with band energies, 3 runs (3 atoms, 800 k-points): from 6 s (bands at 131 k-points) to 9 s (bands at 320 k-points) on 4 vCPUs (AMD EPYC), summing to 24 s.", "BoltzTraP2, band interpolation and Boltzmann transport, 2 runs (3 atoms, 5 bands): 11 s (131 irreducible k-points) and 11 s (336 irreducible k-points) on 4 vCPUs (AMD EPYC).", "Together these used 3.1 vCPU-minutes."]}}